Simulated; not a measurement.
{"formula": "CaMg2(SO4)3", "space_group": "P6_3/m", "property": "Bader charges", "method": {"name": "r²SCAN, with Bader's analysis of the density", "program": "our DFT code", "known_error": "In our tests on over 100 crystals, our DFT code's and VASP's mean charges of an element differed by 0.01 e in the median, and by about 0.3 e at most, in perchlorates, where our DFT code's match a calculation with all the electrons."}, "notes": ["A Bader charge is not an oxidation state: in a salt it's usually smaller, and in an alloy it also counts how the atoms share the space.", "Our own script averages the atoms' charges, and gives any maximum of the density on a bond between two like atoms of a non-metal or metalloid to those atoms.", "The remaining notes are on the crystal's structure and ground state.", "The gap in r²SCAN is typically 20 to 30% too narrow, by our tests."], "values": {"mean_charges_e": {"Ca": 1.71, "Mg": 1.79, "S": 4.14, "O": -1.48}, "mean_basin_volumes_Å3": {"Ca": 12.9, "Mg": 4.7, "S": 3.4, "O": 15.7}}, "structure": {"cell": {"a": 8.323, "c": 7.381}, "sites": [["Ca", "2b", 0, 0, 0], ["Mg", "4f", "1/3", "2/3", 0.0484], ["S", "6h", 0.3624, 0.033, 0.25], ["O", "6h", 0.0441, 0.203, 0.25], ["O", "6h", 0.1254, 0.5235, 0.25], ["O", "12i", 0.1442, 0.7052, 0.5854]], "relaxed_in": "r²SCAN", "starting_structure": "a calculated one from the Materials Project"}, "ground_state": {"method": "r²SCAN", "program": "our DFT code", "energy_above_hull_meV_per_atom": 6, "magnetic_order": "none"}, "run_times": {"this_property": ["Our DFT code, r²SCAN single point with Bader charges (36 atoms, 5×5×5 k-mesh): 13 s on 16 vCPUs (AMD EPYC)."]}}